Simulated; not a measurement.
{"formula": "AgAlSbS4", "space_group": "Imma", "property": "plasma frequency and Fermi velocity", "method": {"name": "r²SCAN", "program": "The DFT code and BoltzTraP2 26.3.1", "known_error": "In our tests on 28 metals, its plasma frequencies missed the measured ones by 13% in the median and were mostly too high, most of all in the magnets Fe and FeSn, at 1.7 and 2.6 times the measured."}, "notes": ["BoltzTraP2 interpolated the bands from 125 irreducible k-points. The sums over the Fermi surface are at 300 K, without spin–orbit coupling. The plasma frequency is Drude's, unscreened. All electrons are taken to have one mean free path λ, which isn't calculated. Correlations that make electrons heavier are left out."], "structure": {"cell": {"a": 7.294, "b": 7.637, "c": 10.599}, "sites": [["Ag", "4e", 0, 0.25, 0.647], ["Al", "4c", 0.25, 0.25, 0.25], ["Sb", "4a", 0, 0, 0], ["S", "8h", 0, 0.0366, 0.2467], ["S", "8i", 0.2498, 0.25, 0.4795]], "relaxed_in": "r²SCAN", "starting_structure": "a calculated one from the Alexandria database"}, "values": {"plasma_frequency_eV": 2.36, "rms_fermi_velocity_1e5_m_per_s": 3.83, "resistivity_times_mean_free_path_1e-16_ohm_m2": 35.8, "lowest_plasma_frequency_eV": 1.94, "highest_plasma_frequency_eV": 2.73, "resistivity_times_mean_free_path_along_best_axis_1e-16_ohm_m2": 29.6, "resistivity_times_mean_free_path_along_worst_axis_1e-16_ohm_m2": 43.2}, "ground_state": {"method": "r²SCAN", "program": "dft", "energy_above_hull_meV_per_atom": 68, "magnetic_order": "none"}, "notes_on_the_results": {"notes": ["The plasma frequency is 2.73 eV along c, 2.34 along b and 1.94 along a, with a root mean square of 2.36. On their own k-mesh, these sums have 0.31 states per eV and atom at the Fermi level.", "The resistivity times λ is 29.6 × 10⁻¹⁶ Ω m² along c, 37.4 along b and 43.2 along a, with a harmonic mean of 35.8."]}, "run_times": {"this_property": ["r²SCAN single point with band energies, 3 runs (14 atoms, 144 k-points): from 8 s (bands at 54 k-points) to 26 s (bands at 320 k-points) on 16 vCPUs (AMD EPYC), summing to 45 s.", "BoltzTraP2, band interpolation and Boltzmann transport, 2 runs (14 atoms, 2 bands): 2 s (54 irreducible k-points) and 2 s (125 irreducible k-points) on 4 vCPUs (Intel Xeon).", "Together these used 12 vCPU-minutes."]}}